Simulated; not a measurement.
{"formula": "Ti6CoNi5", "space_group": "C2/m", "property": "electric field gradients and quadrupole couplings", "method": {"name": "r²SCAN", "program": "our DFT code", "known_error": "In our tests on 74 crystals, none a known magnet or with a U, 83 quadrupole couplings lay typically 10% from the measured ones, but small ones can be far off, and in four salts with nearly degenerate d orbitals Fe's Mössbauer splittings were mostly 1.6 to 3 times too large."}, "notes": ["The gradients are for atoms at rest. Vzz is the tensor's principal value of largest size. A coupling is the size of eQVzz/h, for the isotope's tabulated quadrupole moment Q (Stone, IAEA, INDC(NDS)-0833, 2021). A site's number counts its element's sites in the structure's order.", "The gradients are those of the magnetic state, whose order, uneven filling of the orbitals or slight distortion can give a site a gradient or an asymmetry that the structure's symmetry forbids. Where it makes a site's atoms differ, the largest is given. An NQR line leaves out the hyperfine field of that order, which would split it.", "The remaining notes are on the crystal's structure and ground state.", "r²SCAN puts the magnetic metals Cr, Fe and Co too low in energy beside many of their compounds, so one that has been made can seem unstable, most of all where that element is among its competing phases.", "r²SCAN can give a metal moments that are too large, or that the real one lacks, and can choose the wrong order."], "caution": "Some of these results are doubtful; see the notes after them.", "structure": {"cell": {"a": 13.745, "b": 4.147, "c": 6.368, "beta": 117.89}, "sites": [["Ti", "4i", 0.1601, 0, 0.9117], ["Ti", "4i", 0.178, 0, 0.4286], ["Ti", "4i", 0.4816, 0, 0.734], ["Co", "2a", 0, 0, 0], ["Ni", "2c", 0, 0, 0.5], ["Ni", "4i", 0.3356, 0, 0.8755], ["Ni", "4i", 0.337, 0, 0.2973]], "relaxed_in": "r²SCAN", "starting_structure": "a calculated one from the Alexandria database"}, "values": {"sites": {"Ti1": {"Vzz_1e21_V_per_m2": -1.78, "asymmetry": 0.4, "isotope": "49Ti", "quadrupole_coupling_size_MHz": 10.6, "highest_NQR_line_MHz": 2.24}, "Ti2": {"Vzz_1e21_V_per_m2": 1.24, "asymmetry": 0.41, "isotope": "49Ti", "quadrupole_coupling_size_MHz": 7.4, "highest_NQR_line_MHz": 1.56}, "Ti3": {"Vzz_1e21_V_per_m2": 1.02, "asymmetry": 0.13, "isotope": "49Ti", "quadrupole_coupling_size_MHz": 6.1, "highest_NQR_line_MHz": 1.31}, "Co": {"Vzz_1e21_V_per_m2": 2.12, "asymmetry": 0.91, "Vzz_axis": "towards a neighbouring Ti", "isotope": "59Co", "quadrupole_coupling_size_MHz": 21.5, "highest_NQR_line_MHz": 4.21}, "Ni1": {"Vzz_1e21_V_per_m2": -3.04, "asymmetry": 0.9, "isotope": "61Ni", "quadrupole_coupling_size_MHz": 11.9, "highest_NQR_line_MHz": 6.7}, "Ni2": {"Vzz_1e21_V_per_m2": -2.92, "asymmetry": 0.15, "isotope": "61Ni", "quadrupole_coupling_size_MHz": 11.4, "highest_NQR_line_MHz": 5.75}, "Ni3": {"Vzz_1e21_V_per_m2": -3.37, "asymmetry": 0.25, "isotope": "61Ni", "quadrupole_coupling_size_MHz": 13.2, "highest_NQR_line_MHz": 6.67}}}, "ground_state": {"method": "r²SCAN", "program": "our DFT code", "energy_above_hull_meV_per_atom": 43, "magnetic_order": "ferrimagnetic", "kind_of_order_is_decided_in_this_method": false}, "notes_on_the_results": {"notes": ["By Löwdin's projections, Co's d orbitals hold 7.81 electrons, and dxy + dx²−y² − (dxz + dyz)/2 − dz² is +0.01, with z along the axis of Vzz. These counts move charge from anions to cations, so they compare only between sites with like neighbours, and to about 0.03 electron. A positive imbalance makes Vzz more positive, but uneven p orbitals, which aren't counted, often outweigh it.", "The gradient at Ni1, Ni2 and Ni3 is less sure than the known error says. In our repeats of gradients over 0.3 × 10²¹ V/m² that passed our other checks, our DFT code's and VASP's sizes differed by over a quarter at 17 of 48 sites of Ni and 12 of 44 of Ir, against 4% of all others.", "At Ti1, Ti2, Ti3, Ni1, Ni2 and Ni3, a coarser mesh of k-points may change the gradient by up to a quarter, or by 0.04 × 10²¹ V/m² where it is small.", "Where the asymmetry is near 1, Vzz's sign and axis say little.", "The remaining notes are on the crystal's structure and ground state.", "The magnetic order is undecided, since the lowest states are too close to rank with confidence."]}, "run_times": {"this_property": ["Our DFT code, r²SCAN single point with electric field gradients, 2 runs (12 atoms, spin-polarised): 86 s (512 k-points) and 2.8 min (1,250 k-points) on 16 vCPUs (AMD EPYC).", "Our DFT code, r²SCAN single point (12 atoms, 576 k-points, spin-polarised): 1.8 min on 16 vCPUs (AMD EPYC).", "Together these used 96 vCPU-minutes."]}}